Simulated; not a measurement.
{"formula": "ZrSi2", "space_group": "Cmcm", "property": "the elastic constants, and the bulk, shear and Young's moduli, in a hybrid", "method": {"name": "small strains in a hybrid, starting from the crystal as relaxed in PBE0", "program": "dft", "run_in": "PBE0", "as_run": ["The DFT code strained the relaxed crystal in PBE0. Its stresses are corrected for a coarse k-mesh by runs of r²SCAN. r²SCAN has next to no gap there, so that correction is rough. With unscreened exchange a metal's shear constants may be further off. In our tests of HSE06 on six metals, a third fewer k-points along each axis of the coarse mesh moved the bulk modulus by up to 1% and the shear modulus by up to 17%."], "by_quantity": ["elastic constant C₁₁, elastic constant C₁₂, elastic constant C₁₃, elastic constant C₃₃, elastic constant C₄₄, elastic constant C₆₆, isotropic Poisson's ratio, isotropic shear modulus, isotropic Young's modulus: PBE0; perhaps far from converged in the k-mesh"], "in_general": "The crystal is strained slightly along each independent direction, in the hybrid that relaxed it and its own magnetic order. Each cell's atoms are relaxed on a coarse k-mesh, and r²SCAN's change of stress on a fine one corrects for that, except in a magnetic or correlated insulator, or where a strain nearly closes r²SCAN's gap. The moduli are Hill's means at 0 K. The DFT code relaxes the crystal and each strained cell's atoms, and gives the stresses. Our own scripts combine them and fit the constants.", "caveats": ["A hybrid's shear constants of a metal may be far from converged on this k-mesh, and any instability may be the mesh's. In one test in PBE0, C₁₁ − C₁₂ ran from −29 to +86 GPa over five meshes.", "Those differ slightly, which adds to the error of any difference between the runs, and can by itself fail a check."]}, "values": {"bulk_modulus_in_GPa": 139, "shear_modulus_in_GPa": 108, "Young's_modulus_in_GPa": 258}, "structure": {"cell": {"a": 3.684, "b": 14.754, "c": 3.647}, "sites": [["Zr", "4c", 0, 0.1059, 0.25], ["Si", "4c", 0, 0.4473, 0.25], ["Si", "4c", 0, 0.7495, 0.25]], "relaxed_in": "PBE0", "starting_structure": "a measured one from the Crystallography Open Database"}, "notes_on_the_results": {"notes": ["The DFT code strained the relaxed crystal in PBE0. Its stresses are corrected for a coarse k-mesh by runs of r²SCAN. r²SCAN has next to no gap there, so that correction is rough. With unscreened exchange a metal's shear constants may be further off. In our tests of HSE06 on six metals, a third fewer k-points along each axis of the coarse mesh moved the bulk modulus by up to 1% and the shear modulus by up to 17%.", "Elastic constants in GPa (atoms relaxed under strains of about 2%, x along a and y in the plane of a and b): C₁₁ = 256, C₁₂ = 83.9, C₁₃ = 97.7, C₂₂ = 211, C₂₃ = 59.9, C₃₃ = 322, C₄₄ = 117, C₅₅ = 132, C₆₆ = 123.", "A polycrystal, by Hill's mean: bulk modulus 139 GPa, shear modulus 108 GPa, Young's modulus 258 GPa, Poisson's ratio 0.19.", "Held at the hybrid's lattice and not its own, and with its atoms relaxed, r²SCAN gives a bulk modulus of 138 GPa and a shear modulus of 105 GPa."]}, "run_times": {"this_calculation": ["r²SCAN relaxation in a fixed cell for the elastic constants, 7 runs (6 atoms, 6,156 k-points): from 73 s (5 steps) to 3.7 min (4 steps) on 16 vCPUs, summing to 15 min.", "PBE0 relaxation in a fixed cell for the elastic constants, 6 runs (6 atoms, 189 k-points): from 89 s (4 steps) to 3.0 min (5 steps) on 16 vCPUs, summing to 13 min.", "r²SCAN single point for the elastic constants, 6 runs (6 atoms, 189 k-points): 5 to 7 s each on 4 vCPUs (AMD EPYC), summing to 36 s.", "r²SCAN single point for the elastic constants, 6 runs (6 atoms, 6,156 k-points): 17 to 43 s each on 16 vCPUs, summing to 2.9 min.", "Together these used 8.3 vCPU-hours."]}}